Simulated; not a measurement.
{"formula": "Y3Cu3Zn", "space_group": "C2/m", "property": "plasma frequency and Fermi velocity", "method": {"name": "r²SCAN", "program": "The DFT code and BoltzTraP2 26.3.1", "known_error": "In our tests on 28 metals, its plasma frequencies missed the measured ones by 13% in the median and were mostly too high, most of all in the magnets Fe and FeSn, at 1.7 and 2.6 times the measured."}, "notes": ["BoltzTraP2 interpolated the bands from 1710 irreducible k-points. The sums over the Fermi surface are at 300 K, without spin–orbit coupling. The plasma frequency is Drude's, unscreened. All electrons are taken to have one mean free path λ, which isn't calculated. Correlations that make electrons heavier are left out.", "These are the figures of the magnetic order that is given, and can change much with that order."], "caution": "The crystal's structure or ground state is in some doubt; see the notes after the results.", "values": {"plasma_frequency_eV": 2.78, "rms_fermi_velocity_1e5_m_per_s": 2.64, "resistivity_times_mean_free_path_1e-16_ohm_m2": 18.5, "lowest_plasma_frequency_eV": 2.06, "highest_plasma_frequency_eV": 3.7, "resistivity_times_mean_free_path_along_best_axis_1e-16_ohm_m2": 11.2, "resistivity_times_mean_free_path_along_worst_axis_1e-16_ohm_m2": 30.5, "spin_polarisation_of_current_percent": -4}, "structure": {"cell": {"a": 10.103, "b": 4.163, "c": 14.417, "beta": 108.97}, "sites": [["Y", "4i", 0.0385, 0, 0.39], ["Y", "4i", 0.106, 0, 0.9216], ["Y", "4i", 0.2503, 0, 0.2334], ["Cu", "4i", 0.3694, 0, 0.4564], ["Cu", "4i", 0.3993, 0, 0.922], ["Cu", "4i", 0.4571, 0, 0.7657], ["Zn", "4i", 0.2544, 0, 0.603]], "relaxed_in": "r²SCAN", "starting_structure": "a calculated one from the Alexandria database"}, "ground_state": {"method": "r²SCAN", "program": "dft", "energy_above_hull_meV_per_atom": 33, "magnetic_order": "ferromagnetic", "kind_of_order_is_decided_in_this_method": false}, "notes_on_the_results": {"notes": ["The plasma frequency is 3.70 eV along b, 2.29 at 13° from [10−1] and 2.06 at 8° from [101], with a root mean square of 2.78.", "The resistivity times λ is 11.2 × 10⁻¹⁶ Ω m² along b, 25.3 at 11° from [10−1] and 30.5 at 10° from [101], with a harmonic mean of 18.5.", "The mean plasma frequency is 1.93 eV for the majority spin and 2.00 eV for the minority spin, which add in squares. In these sums the two spins have 0.45 and 0.42 states per eV and atom, with root-mean-square velocities of 2.56 and 2.72 × 10⁵ m/s. With one relaxation time, the current's spin polarisation is 4%, in favour of the minority spin.", "The remaining notes are on the crystal's structure and ground state.", "DFT often gives a metal weak moments that the real one lacks, so this one's may not be real."]}, "run_times": {"this_property": ["r²SCAN single point with band energies, 12 runs (14 atoms, 400 k-points, spin-polarised): from 1.8 min (bands at 82 k-points) to 3.1 min (bands at 320 k-points) on 16 vCPUs (AMD EPYC), summing to 29 min.", "BoltzTraP2, band interpolation and Boltzmann transport, 4 runs (14 atoms): from 5 s (23 bands, 82 irreducible k-points) to 17 s (24 bands, 1,710 irreducible k-points) on 4 vCPUs, summing to 33 s.", "Together these used 7.7 vCPU-hours."]}}